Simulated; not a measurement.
{"formula": "Rb2CuHgBr6", "space_group": "P2_1/c", "property": "magnetic ground state among collinear orders", "method": {"name": "r²SCAN+U+rVV10 (U = 3 eV on Cu)", "program": "dft", "known_error": "It can choose the wrong order, or give one to a crystal that really has none, and on three antiferromagnets of divalent Cu in our tests, r²SCAN with a U made the strongest coupling 1.3 to 1.9 times the measured one. Its competing phases and elements may have used any of our builds. Put on one zero, their energies agreed within 0.13 meV per atom in nine of ten, but about one magnetic run in fifty ended in another state."}, "notes": ["The moments are spins alone, and a site's is that within a sphere whose radius is about 0.4 of its atom's shortest bond.", "A label such as Br1 counts that element's sites, in the structure's order.", "The values with spin–orbit coupling rest on a further run, with no atom moved and the spins started along c. All the others leave it out.", "In our tests on five chlorides and bromides, the gap in r²SCAN with a U was up to 1.5 eV too narrow."], "caution": "Some of these results are doubtful; see the notes after them.", "values": {"magnetic_order": "antiferromagnetic", "kind_of_order_is_decided_in_this_method": true, "net_moment_μB_per_formula_unit": 0.0, "site_moments_μB": {"Cu": [0.43, -0.43], "Br1": [0.08, -0.08], "Br2": [0.08, -0.08]}, "with_spin_orbit": {"sizes_of_spin_moments_μB": {"Cu": 0.43}}, "without_it_on_the_same_k_points": {"sizes_of_spin_moments_μB": {"Cu": 0.43}}, "list_of_orders": [{"order": "the ground state's order (spins opposed in none of the Cu–Cu pairs at 7.33 Å, all at 7.49 Å and none at 7.79 Å)", "energy_meV_per_magnetic_atom": -7.1}, {"order": "spins opposed in none of the Cu–Cu pairs at 7.33 Å, none at 7.49 Å and all at 7.79 Å", "energy_meV_per_magnetic_atom": -6.2}, {"order": "spins opposed in none of the Cu–Cu pairs at 7.33 Å, half at 7.49 Å and half at 7.79 Å", "energy_meV_per_magnetic_atom": -3.4}, {"order": "parallel spins", "energy_meV_per_magnetic_atom": 0}, {"order": "spins opposed in all of the Cu–Cu pairs at 7.33 Å, half at 7.49 Å and half at 7.79 Å", "energy_meV_per_magnetic_atom": 2.1}]}, "structure": {"cell": {"a": 7.95, "b": 7.326, "c": 13.062, "beta": 124.39}, "sites": [["Rb", "4e", 0.2386, -0.0219, 0.7474], ["Cu", "2a", 0, 0, 0], ["Hg", "2d", 0.5, 0, 0.5], ["Br", "4e", 0.1695, 0.5012, 0.7244], ["Br", "4e", 0.2086, 0.2403, 0.5192], ["Br", "4e", 0.3366, 0.7309, 0.5297]], "relaxed_in": "r²SCAN+U+rVV10 (U = 3 eV on Cu)", "starting_structure": "a calculated one from the Alexandria database"}, "ground_state": {"method": "r²SCAN+U+rVV10", "program": "dft", "energy_above_hull_meV_per_atom": 11}, "notes_on_the_results": {"notes": ["By their coarse meshes of k-points, the list's energies can be several meV off.", "Spins are parallel out to 7.33 Å, and opposed in all of the Cu–Cu pairs at 7.49 Å and in none at 7.79 Å. The spins form alternating (1 0 −2) layers, 6.2 Å apart. With its spins parallel, the net moment is 1.00 μB per formula unit, which counts the spin outside the spheres too.", "This is the lowest state found from 12 collinear starts. The list's distances and energies, per Cu, are from rougher runs with fewer k-points, on the structure relaxed from parallel spins. With the full k-points, and relaxed only where that promised a gain, this state lies 7.3 meV per Cu below parallel spins. Relaxing this order promised next to no gain, so its structure is the one to which the parallel start relaxed. The list leaves out further states, from +2.4 up.", "The electrons with a U may settle in several states, and this is the lowest that a search found in this cell."]}}